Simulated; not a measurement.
{"formula": "Pb2ZrTiO6", "space_group": "R3m", "property": "surface energy and band edges", "of": {"face": "(0 1 -1 2)", "terminations": ["O, with O at 0.12 Å and 2 Pb at 0.31 Å beneath it as cut", "ZrTi, with 4 O at 0.16 Å beneath it as cut"]}, "method": {"name": "r²SCAN on a slab", "program": "dft"}, "notes": ["The cut breaks 3.0 Ti–O (1.89 Å) and 3.0 Zr–O (2.01 Å) bonds per nm², besides 12.0 Pb–O (2.91 to 2.92 Å) contacts, for the two new faces together.", "The slab's two sides differ, so its energy and stress are their means, and any pair of numbers is in the order of the terminations.", "The slab is bare and stoichiometric. A learned potential (PET-OMat) chose its cut.", "The values leave out spin–orbit coupling.", "The remaining notes are on the crystal's structure and ground state.", "In a wide-gap oxide of Ti, V, Nb, Ta, Mo or W, the gap in r²SCAN is typically 0 to 15% below the measured edge of absorption, by our tests."], "caution": "Some of these results are doubtful; see the notes after them.", "values": {"mean_surface_energy_J_per_m2": null, "ionisation_energy_eV": null, "electron_affinity_eV": null}, "structure": {"cell": {"a": 5.735, "c": 14.245}, "sites": [["Pb", "3a", 0, 0, 0], ["Pb", "3a", 0, 0, 0.4975], ["Zr", "3a", 0, 0, 0.7296], ["Ti", "3a", 0, 0, 0.2297], ["O", "9b", 0.1667, 0.8333, 0.2936], ["O", "9b", 0.1768, 0.8232, 0.7987]], "relaxed_in": "r²SCAN", "starting_structure": "a calculated one from the Materials Project", "slab": {"atoms": 100, "thickness_A": 20.4, "surface_cell": {"a": 8.15, "b": 8.15, "gamma": 89.5}}}, "ground_state": {"method": "r²SCAN", "program": "dft", "energy_above_hull_meV_per_atom": 31, "magnetic_order": "none"}, "notes_on_the_results": {"notes": ["As cut, the slab has an electric field inside, from a polar cut or from charge that passes between its sides, and it wasn't relaxed. Another termination of this face needn't have one. Such a field tilts a slab's levels, and makes its energy depend on its thickness. So its figures are unreliable, and none is given as a value.", "The remaining notes are on the crystal's structure and ground state.", "Another structure of this formula, one from the Materials Project in space group P4mm, lies 10 meV per atom below the crystal."], "on_the_method": {"known_error": "None applies, since it gives no value."}}, "run_times": {"this_property": ["The learned potential PET-OMat, first guess at the structure, which DFT may not use (10 atoms): 7 s on 4 vCPUs (AMD EPYC).", "The learned potential PET-OMat, screening and relaxations of candidate slabs, 5 runs (at most 128 atoms): from 2.8 min (1 face) to 13 min (13 faces) on 16 vCPUs (AMD EPYC), summing to 27 min.", "r²SCAN relaxation in a fixed cell, 2 runs (6 k-points, cell with vacuum): 36 s (40 atoms, 11 steps) and 71 s (60 atoms, 10 steps) on 16 vCPUs (AMD EPYC).", "r²SCAN single point, 19 runs: from 24 s (40 atoms, 12 k-points, cell with vacuum) to 14 min (100 atoms, 60 k-points, cell with vacuum) on 16 vCPUs (AMD EPYC), summing to 56 min.", "r²SCAN single point, 7 runs: from 15 s (10 atoms, 108 k-points) to 37 s (20 atoms, 72 k-points) on 4 vCPUs (AMD EPYC), summing to 2.7 min.", "r²SCAN single point with band energies (60 atoms, 12 k-points, bands at 29 k-points, cell with vacuum): 88 s on 16 vCPUs (AMD EPYC).", "r²SCAN single point with band energies, 2 runs (10 atoms, bands at 1 k-point): 7 s (50 k-points) and 7 s (4×4×4 k-mesh) on 4 vCPUs (AMD EPYC).", "HSE06 single point with band energies (10 atoms, 50 k-points, bands at 2 k-points): 22 s on 16 vCPUs (AMD EPYC).", "HSE06 single point (40 atoms, 6 k-points, cell with vacuum): 11 min on 16 vCPUs (AMD EPYC).", "Together these used 26 vCPU-hours.", "These runs were for 7 cuts of its faces together."]}}